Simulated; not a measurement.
{"formula": "CaYCuTe2S", "space_group": "Cmcm", "property": "barrier to an ion's migration", "of": {"ion": "Cu", "charge": 1, "mechanism": "interstitial", "path": "the easiest"}, "method": {"name": "HSE06 in a supercell, on paths from nudged elastic bands in the learned potential PET-MAD", "program": "The DFT code, with UPET 0.3.1 and ASE 3.30 for the paths", "known_error": "In our tests on 21 barriers of charged defects in insulators, nearly all of them vacancies, HSE06 missed the measured one by 0.16 eV on average and was too low in 17, where r²SCAN missed by 0.13 eV."}, "notes": ["The barrier is the least energy, above the lowest form of one isolated interstitial, at which the hops that were found join into an endless path. The energy to make the interstitial, its binding to other defects, and zero-point motion are left out.", "The supercell has 60 atoms and repeats every 10.4 Å, with the crystal's lattice held. The interstitial is made by adding Cu⁺, against a uniform background charge, so no polaron goes with it. The lattice is r²SCAN's, and HSE06's own could give another barrier. The potential has no notion of charge, so its own energies may be those of another charge.", "The potential's own figures, the hops' lengths and the size corrections come from structures that the learned potential PET-MAD relaxed and DFT didn't. The potential was trained on r²SCAN, and has no notion of charge.", "Each energy has its own size correction, for the strain between the defect and its periodic copies, which the potential finds in a cell of 240 atoms.", "HSE06 samples the supercell's whole zone with a mesh of 4 k-points.", "The search follows a limited number of forms and hops, and can miss a lower path.", "Fixed settings of the search for hops, unless a run says otherwise: BFGS relaxes the defect's forms to 0.015 eV/Å or for 150 steps, whichever comes first. Each hop is first relaxed halfway along, in up to 5 of the roomiest ways past the atoms in between. Only hops that may bear on a barrier, and a few more, get a band, by one of those ways. Another way gets one only if its middle lies below that band's top, so a lower way can be missed. A band starts with 5 to 9 images between its ends, and has springs of 1 eV/Å² and the improved tangent. FIRE moves it to 0.3 eV/Å or for 25 steps, and then, with its top image climbing and looser limits for the others, to 0.04 eV/Å or for 80 steps. A band that passes a resting place is split there. A top image that hasn't settled is then moved on its own, by BFGS. A hop is given up if its ends relax to other places, if over 0.12 eV/Å is left on its top image, or if an atom jumps over 2.2 Å between images. In a larger cell BFGS relaxes each form and saddle to 0.01 eV/Å or for 110 steps, with a saddle kept from moving along its unstable mode, or along its band if none is found. It counts as lost there if its fastest atom's distance to one of its 4 nearest neighbours changes by over 0.3 Å. Any band still running 120 minutes into the search is stopped, and so is any relaxation at 180 minutes.", "Fixed settings of the denser bands in PET-MAD: up to 12 hops that still have no saddle, and may decide the easiest path or the barrier that was asked for, get such bands from two starts, and keep the lower. Those have 7 to 35 images between their ends, whatever number the run has set, and springs of 5 eV/Å². FIRE moves them whole for up to 250 steps, and only then do their top images climb, by BFGS. They are given up 220 minutes into the search, and in this potential the search's other two limits on time are 180 minutes longer than usual.", "Fixed settings of DFT's correction of a hop: it takes up to 10 quasi-Newton steps, which start from the potential's force constants and move no atom over 0.2 Å. They end once the next is predicted to change the energy by under 0.02 eV, or 0.06 after the last that is allowed, and that change is added. A saddle whose first forces reach 0.15 eV/Å (rms) is also tested by a step off it, if any step is left. HSE06 takes its own such steps after the semilocal functional's, from that one's geometry and force constants wherever it has settled the cell.", "The values leave out spin–orbit coupling.", "The remaining notes are on the crystal's structure and ground state.", "r²SCAN puts Cu's and Ag's filled d levels too high, so such a compound's gap is typically 0.6 to 1.1 eV too narrow, and can close.", "With spin–orbit coupling a gap in r²SCAN is usually too narrow, so it needn't be nearer the real one than the gap without."], "values": {"barrier_eV": 0.22, "path_crosses_the_crystal": "along a", "hops_calculated_in_DFT": [{"between": "form B and form B", "atoms_move_by_Å": [2.58, 1.99], "saddle_above_the_lowest_form_eV": 0.22}], "energy_above_the_lowest_form_eV": {"form A": 0.0, "form B": 0.19}, "neighbours_of_the_ion_that_moves_farthest": {"at_the_limiting_saddle": "1 S at 2.25 Å and 2 Te at 2.60 Å", "nearest_other_atom_there": "Cu at 2.55 Å", "nearest_S_there_had_they_not_moved": "2.10 Å", "nearest_S_when_it_is_on_its_lattice_site": "2 at 2.42 Å"}, "size_correction_in_the_barrier_eV": -0.01, "by_the_learned_potential_alone": {"barrier_eV": 0.18, "energies_along_the_limiting_hop_without_size_correction_eV": [0.18, 0.16, 0.19, 0.19, 0.16, 0.18, 0.18], "limiting_hop_bows_by_Å": 0.1}}, "structure": {"cell": {"a": 4.145, "b": 13.995, "c": 10.439}, "sites": [["Ca", "4c", 0, 0.28, 0.25], ["Y", "4a", 0, 0, 0], ["Cu", "4c", 0, 0.518, 0.25], ["Te", "8f", 0, 0.3506, 0.5695], ["S", "4c", 0, 0.9287, 0.25]], "relaxed_in": "r²SCAN", "starting_structure": "a calculated one from the Open Quantum Materials Database"}, "ground_state": {"method": "r²SCAN", "program": "dft", "energy_above_hull_meV_per_atom": 67, "magnetic_order": "none"}, "notes_on_the_results": {"notes": ["As the potential relaxes it, without DFT, the interstitial can rest in several forms. Form A is at (0.00, 0.18, 0.57), with 1 S at 2.36 Å and 3 Te at 2.50 to 2.59 Å. Form B, which is 0.15 eV higher, is at (0.42, 0.59, 0.25), with 1 S at 2.32 Å, 4 Te at 2.70 to 3.15 Å, 1 Ca at 2.98 Å, 2 Y at 3.00 Å and 2 Cu at 2.54 to 2.65 Å. Form C, which is 0.49 eV higher, is a pair of Cu atoms 2.47 Å apart, in place of one on a site of Cu.", "The search found no way from form A onto the endless path that is as low as the path itself, whose forms lie about 0.2 eV or more above that one. That difference is part of the barrier, which therefore suits interstitials that have had time to settle among their forms. One that is already on the path moves more easily. As the potential relaxes it, form B has equivalent places 0.6 Å apart, which the search counts as one. No saddle was sought for the step between them, so if the path needs that step, the barrier may be higher.", "For comparison, r²SCAN by the DFT code puts the limiting saddle 0.18 eV above the same form of the interstitial, with the same correction for the cell's size, where HSE06 has 0.22. r²SCAN's forces were already small for the interstitial and the saddle, which it left as the potential had relaxed them.", "On the interstitial as the potential had relaxed it, HSE06 found forces of 0.07 eV/Å (rms), and took 1 step, which moved atoms by up to 0.02 Å. On the saddle as the potential had relaxed it, HSE06 found forces of 0.08 eV/Å (rms), and took 1 step, which moved atoms by up to 0.09 Å.", "Of 40 candidate hops, the potential has a finished band for 28. The search dropped 10 of the 40 beforehand, for lying over about 5 eV halfway or for sliding to another resting place. With no correction for the cell's size, it has the limiting hop's top at 0.19 eV. The lowest hops that this calculation left to the potential are one from form B to form C, of 1.29 Å, with its top at 0.51 eV; one from form C to form C, of 2.77 Å along a, at 0.81 eV; one from form A to form C, in which 2 atoms move together, by 2.92 and 1.62 Å, at 1.03 eV. Those with no finished band include one from form C to form C, in which 3 atoms move, by 3.55, 1.62 and 1.62 Å, whose roughly relaxed middle lies at 2.21 eV.", "HSE06's barrier was sought only for the easiest path. In the semilocal functional, the easiest path takes 0.18 eV, and joining hops into one network in all three directions takes 1.20 eV, by a calculation that rests partly on structures which only the potential relaxed.", "In the supercell the potential has 0.19 eV for the saddle that limits its own easiest path, and on the same structures, with no atom moved, a second potential, PET-OMat, has 0.07 eV."]}, "run_times": {"this_property": ["HSE06 single point (12 atoms, 24 k-points): 10 s on 16 vCPUs (AMD EPYC).", "HSE06 single point, 6 runs (61 atoms, 4 k-points, charged cell): 87 s to 3.9 min each on 32 vCPUs (Intel Xeon), summing to 12 min.", "r²SCAN single point, 4 runs: from 11 s (12 atoms, 24 k-points) to 40 s (61 atoms, 4 k-points, charged cell) on 4 vCPUs, summing to 2.0 min.", "The learned potential PET-MAD, relaxations and nudged elastic bands for an interstitial's hops, then single points of the smaller cell in PET-OMat (61 atoms, at least 28 paths, minima and saddles relaxed again with 241 atoms): 31 min on 16 vCPUs (AMD EPYC).", "The learned potential PET-MAD, finite-difference Hessian to precondition DFT's steps, 3 runs (61 atoms): 34 to 35 s each on 4 vCPUs (Intel Xeon), summing to 1.7 min.", "Together these used 15 vCPU-hours."]}}